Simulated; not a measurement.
{"material": "Fm-3m VN(100) on Pnma CoB(110)", "family": "joints between two conductors", "design": {"substrate": "CoB", "film": "VN", "fit": 1}, "method": "One abrupt interface between two stoichiometric slabs in vacuum, at 0 K, with the film strained to the substrate. Indices are on the axes of each space group's standard setting. Each crystal was relaxed beforehand in r²SCAN+rVV10 in VASP. The learned potential PET-MAD ranked its faces and endings, and with D3 chose the arrangement, and but for magnetic metals and some other magnets set the film's thinning and inner displacements and each slab's far face, which DFT holds as they are. r²SCAN+rVV10 in our DFT code (PAW, 480 eV, dipole correction) relaxed up to 6 Å on each side of the interface, and the same atoms of each slab alone, for up to three pairs of endings. The values are those of the pair with the highest work of separation less the cost of its two cuts, which is the potential's less what the bare slabs gain in DFT.", "check_against_measurements": {"summary": "The works were compared with published values for 30 pairs. The 6 pairs of solid elements, whose values rest on estimated surface energies, were 0.27 J/m² off (root mean square), but the 24 of a metal on a carbide, nitride or boride, mostly measured as liquid drops and then raised by 28% (the median by which the solid metals' calculated surface energies exceed their liquids' measured surface tensions), were 1.3 J/m² too high on average, and their differences hardly beat predicting none (1.15 against 1.26 J/m²). The work functions of 41 faces, nearly all of elements, were 0.31 eV off, and 0.11 eV too low on average. Works between other compounds, and the distance, are unchecked. About a fifth of the library was added after this comparison: most of its magnets, ordered alloys and semimetals, every crystal of over 24 atoms, and those with Pr, Nd or a noble gas.", "properties": {"work of separation": {"bar": "missed, with an error in a change of 1.18 J/m², against a bar of 0.45 and 1.44 for predicting no change", "least_change_taken_as_resolved": "1.45 J/m²"}, "contact potential": {"bar": "missed, with an error in a change of 0.41 eV, against a bar of 0.30 and 0.82 for predicting no change", "least_change_taken_as_resolved": "0.45 eV"}}}, "warnings": ["VN is taken to have no magnetic order, and so has no spin here, whether or not r²SCAN would give it a moment.", "Nothing tests how far the two crystals would react in time, or whether this interface could be grown. Other faces, endings or oxygen contents can give very different values."], "substrate": {"formula": "CoB", "space_group": "Pnma", "lattice_lengths_A": [5.106, 3.041, 3.88], "face": "(110)", "cells_in_the_ending": 1, "outer_planes_before_relaxing": "B, Co at 0.4 Å, Co at 0.8 Å, B₂ at 1.2 Å (the cut goes through a plane of B₂, and leaves it partly filled, with B)", "on_the_relaxed_bare_face": "each element's outermost atom lies at a depth of 0.0 Å for B and 0.3 Å for Co", "bare_work_function_eV": 5.31}, "film": {"formula": "VN", "space_group": "Fm-3m", "lattice_lengths_A": [4.099, 4.099, 4.099], "face": "(100)", "cells_in_the_ending": 1, "outer_planes_before_relaxing": "VN, VN at 2.0 Å", "on_the_relaxed_bare_face": "each element's outermost atom lies at a depth of 0.0 Å for N and 0.3 Å for V", "note": "The lattice lengths are the unstrained crystal's, and the bare levels the strained film's.", "bare_work_function_eV": 3.66}, "fit": "8 cells of VN(100) on 3 of CoB(110), with [011] along [1-10], in 69.2 Å² and 192 atoms; the film is strained by +2.5% and +0.4% in the plane and −0.6% along its normal", "values": {"work_of_separation_J_per_m2": 2.91, "shortest_distance_across_A": 1.45, "contact_potential_eV": -1.65}, "standard_errors": {}, "definitions": {"work_of_separation_J_per_m2": "The energy to part the interface into two relaxed slabs, with the film still strained.", "shortest_distance_across_A": "The shortest distance between an atom of the substrate and one of the film.", "contact_potential_eV": "The film's work function less the substrate's, on the bare faces that join."}, "search": ["the learned potential PET-MAD, with D3's dispersion, relaxed 32 placings of 2 pairs of endings, and has a work of separation of 2.97 J/m² for this one", "CoB ends, before relaxing and in one cell of its face, in B, Co at 0.4 Å, Co at 0.8 Å, B₂ at 1.2 Å (the cut goes through a plane of B₂, and leaves it partly filled, with B)", "VN ends, before relaxing and in one cell of its face, in VN, VN at 2.0 Å"], "other_endings": ["in the same DFT with CoB ending in Co, B₂ at 0.5 Å, Co at 0.9 Å, Co at 1.3 Å, which ranks 0.36 J/m² behind: contact potential −1.57 eV and work of separation 2.44 J/m², with a bare work function of 5.23 eV for CoB and N–Co nearest across (its joined cell's furthest atom, of N, moved 0.31 Å)"], "bonding": "shortest distance across 1.45 Å (N–B, the film's atom first); contacts within 1.17 times their covalent radii and 0.7 Å of both atoms' shortest: N–B 4.3 per nm² at 1.45–1.56 Å, N–Co 8.7 per nm² at 1.87–2.09 Å, V–B 8.7 per nm² at 2.16–2.66 Å, V–Co 13.0 per nm² at 2.46–3.17 Å", "structure": {"cell_A": [[0.0, 5.943, 0.0], [-11.64, 0.0, 0.0], [0.0, 0.0, 34.56]], "symbols": "B Co Co B B Co Co B B Co Co B B Co Co B B Co Co B B Co Co B B Co Co B B Co Co B B Co Co B B Co Co B B Co Co B B Co Co B B Co Co B B Co Co B B Co Co B B Co Co B B Co Co B B Co Co B B Co Co B B Co Co B B Co Co B B Co Co B B Co Co B B Co Co B V N V N V N V N V N V N V N V N V N V N V N V N V N V N V N V N V N V N V N V N V N V N V N V N V N V N V N V N V N V N V N V N V N V N V N V N V N V N V N V N V N V N V N V N V N V N V N V N", "substrate_atoms": 96, "positions_from_the_learned_potential_A": [[-6.37, 0.1, 6.5], [-4.37, 5.48, 6.83], [-7.24, 1.76, 7.25], [-5.31, 1.22, 7.35], [-7.28, 3.75, 7.56], [-5.33, 3.15, 8.01], [-6.32, 5.45, 8.42], [-4.38, 4.82, 8.71], [-6.28, 1.55, 8.94], [-4.38, 0.89, 9.34], [-7.28, 3.27, 9.66], [-5.34, 2.63, 10.03], [-7.29, 5.27, 10.23], [-5.34, 4.63, 10.62], [-6.31, 1.05, 10.97], [-4.37, 0.39, 11.35], [-6.31, 3.08, 11.52], [-4.36, 2.42, 11.92], [-7.28, 4.78, 12.25], [-5.36, 4.13, 12.64], [-7.28, 0.86, 12.84], [-5.34, 0.22, 13.21], [-6.31, 2.56, 13.58], [-4.39, 1.9, 13.96], [-6.3, 4.62, 14.12], [-4.39, 3.96, 14.45], [-7.3, 0.36, 14.84], [-5.34, 5.63, 15.29], [-7.39, 2.37, 15.47], [-5.4, 1.65, 15.83], [-6.32, 4.05, 16.16], [-4.33, 3.44, 16.39], [-2.49, 0.1, 6.5], [-0.49, 5.48, 6.83], [-3.36, 1.76, 7.25], [-1.43, 1.22, 7.35], [-3.4, 3.75, 7.56], [-1.45, 3.15, 8.01], [-2.44, 5.45, 8.42], [-0.5, 4.82, 8.71], [-2.4, 1.55, 8.94], [-0.5, 0.89, 9.34], [-3.4, 3.27, 9.66], [-1.46, 2.63, 10.03], [-3.41, 5.27, 10.23], [-1.46, 4.63, 10.62], [-2.43, 1.05, 10.97], [-0.49, 0.39, 11.35], [-2.43, 3.08, 11.52], [-0.48, 2.43, 11.93], [-3.4, 4.78, 12.26], [-1.47, 4.13, 12.64], [-3.4, 0.85, 12.85], [-1.46, 0.22, 13.21], [-2.42, 2.54, 13.61], [-0.48, 1.92, 13.98], [-2.43, 4.61, 14.09], [-0.48, 3.97, 14.46], [-3.4, 0.34, 14.91], [-1.45, 5.63, 15.28], [-3.42, 2.28, 15.41], [-1.35, 1.61, 15.9], [-2.45, 4.01, 15.99], [-0.53, 3.66, 16.51], [-10.25, 0.1, 6.5], [-8.25, 5.48, 6.83], [-11.12, 1.76, 7.25], [-9.19, 1.22, 7.35], [-11.16, 3.75, 7.56], [-9.21, 3.15, 8.01], [-10.2, 5.45, 8.42], [-8.26, 4.82, 8.71], [-10.16, 1.55, 8.94], [-8.26, 0.89, 9.34], [-11.16, 3.27, 9.66], [-9.22, 2.63, 10.03], [-11.17, 5.27, 10.23], [-9.22, 4.63, 10.62], [-10.19, 1.05, 10.97], [-8.25, 0.39, 11.35], [-10.19, 3.08, 11.52], [-8.25, 2.43, 11.92], [-11.16, 4.78, 12.26], [-9.23, 4.13, 12.64], [-11.16, 0.86, 12.84], [-9.22, 0.23, 13.17], [-10.17, 2.56, 13.61], [-8.26, 1.92, 13.97], [-10.18, 4.62, 14.08], [-8.21, 3.99, 14.45], [-11.14, 0.34, 14.83], [-9.21, 5.67, 15.19], [-11.16, 2.36, 15.46], [-9.24, 1.59, 15.93], [-10.21, 4.07, 15.99], [-8.34, 3.63, 16.39], [-6.32, 3.91, 27.82], [-4.86, 2.43, 28.06], [-7.78, 2.43, 26.02], [-6.32, 3.92, 25.93], [-6.33, 3.91, 23.91], [-7.78, 2.43, 23.91], [-7.94, 2.44, 21.9], [-6.32, 3.82, 21.94], [-6.29, 4.12, 20.0], [-7.75, 2.49, 19.86], [-7.63, 2.28, 17.91], [-6.28, 4.01, 18.02], [-3.41, 3.91, 27.82], [-1.95, 2.43, 28.06], [-4.87, 2.43, 26.02], [-3.41, 3.92, 25.93], [-3.42, 3.91, 23.91], [-4.87, 2.43, 23.91], [-4.68, 2.43, 21.96], [-3.4, 4.01, 21.88], [-3.44, 3.9, 19.85], [-4.92, 2.46, 20.01], [-4.74, 2.27, 18.14], [-3.54, 3.89, 17.64], [-0.5, 3.91, 27.82], [-10.68, 2.43, 28.06], [-1.96, 2.43, 26.02], [-0.5, 3.92, 25.93], [-0.51, 3.91, 23.91], [-1.96, 2.43, 23.91], [-2.13, 2.44, 21.92], [-0.48, 3.82, 21.92], [-0.45, 4.05, 19.95], [-1.89, 2.47, 19.92], [-2.11, 2.44, 18.02], [-0.51, 3.94, 17.94], [-9.23, 3.91, 27.82], [-7.77, 2.43, 28.06], [-10.69, 2.43, 26.02], [-9.23, 3.92, 25.93], [-9.24, 3.91, 23.91], [-10.69, 2.43, 23.91], [-10.53, 2.44, 21.87], [-9.23, 4.02, 21.9], [-9.28, 3.82, 19.97], [-10.72, 2.44, 19.8], [-10.78, 2.28, 17.79], [-9.1, 3.99, 17.64], [-6.32, 0.94, 27.82], [-4.86, 5.4, 28.06], [-7.78, 5.4, 26.02], [-6.32, 0.94, 25.93], [-6.33, 0.94, 23.91], [-7.78, 5.4, 23.91], [-7.6, 5.4, 21.93], [-6.33, 1.02, 21.88], [-6.34, 0.89, 19.85], [-7.83, 5.42, 19.86], [-7.62, 5.56, 17.92], [-6.22, 1.03, 17.69], [-3.41, 0.94, 27.82], [-1.95, 5.4, 28.06], [-4.87, 5.4, 26.02], [-3.41, 0.94, 25.93], [-3.42, 0.94, 23.91], [-4.87, 5.4, 23.91], [-5.03, 5.4, 21.95], [-3.4, 0.85, 21.95], [-3.37, 1.07, 19.98], [-4.82, 5.45, 19.85], [-4.97, 5.54, 17.75], [-3.43, 0.92, 17.98], [-0.5, 0.94, 27.82], [-10.68, 5.4, 28.06], [-1.96, 5.4, 26.02], [-0.5, 0.94, 25.93], [-0.51, 0.94, 23.91], [-1.96, 5.4, 23.91], [-1.77, 5.39, 21.91], [-0.48, 1.02, 21.89], [-0.48, 0.84, 19.9], [-1.98, 5.41, 19.83], [-1.99, 5.65, 17.81], [-0.6, 0.98, 17.71], [-9.23, 0.94, 27.82], [-7.77, 5.4, 28.06], [-10.69, 5.4, 26.02], [-9.23, 0.94, 25.93], [-9.24, 0.94, 23.91], [-10.69, 5.4, 23.91], [-10.83, 5.4, 21.84], [-9.23, 0.86, 21.89], [-9.22, 1.08, 19.92], [-10.6, 5.42, 19.77], [-10.66, 5.66, 17.82], [-9.18, 1.0, 17.77]], "relaxed_positions_A": [[-6.37, 0.1, 6.5], [-4.37, 5.48, 6.83], [-7.24, 1.76, 7.25], [-5.31, 1.22, 7.35], [-7.28, 3.75, 7.56], [-5.33, 3.15, 8.01], [-6.32, 5.45, 8.42], [-4.38, 4.82, 8.71], [-6.28, 1.55, 8.94], [-4.38, 0.89, 9.34], [-7.28, 3.27, 9.66], [-5.34, 2.63, 10.03], [-7.29, 5.27, 10.23], [-5.34, 4.63, 10.62], [-6.31, 1.05, 10.97], [-4.37, 0.39, 11.35], [-6.31, 3.08, 11.52], [-4.37, 2.44, 11.92], [-7.27, 4.78, 12.28], [-5.35, 4.14, 12.65], [-7.27, 0.88, 12.85], [-5.32, 0.25, 13.21], [-6.32, 2.58, 13.61], [-4.4, 1.93, 14.0], [-6.31, 4.65, 14.13], [-4.4, 3.99, 14.47], [-7.29, 0.38, 14.88], [-5.35, 5.69, 15.31], [-7.37, 2.42, 15.49], [-5.42, 1.74, 15.9], [-6.34, 4.14, 16.21], [-4.35, 3.54, 16.41], [-2.49, 0.1, 6.5], [-0.49, 5.48, 6.83], [-3.36, 1.76, 7.25], [-1.43, 1.22, 7.35], [-3.4, 3.75, 7.56], [-1.45, 3.15, 8.01], [-2.44, 5.45, 8.42], [-0.5, 4.82, 8.71], [-2.4, 1.55, 8.94], [-0.5, 0.89, 9.34], [-3.4, 3.27, 9.66], [-1.46, 2.63, 10.03], [-3.41, 5.27, 10.23], [-1.46, 4.63, 10.62], [-2.43, 1.05, 10.97], [-0.49, 0.39, 11.35], [-2.43, 3.08, 11.52], [-0.49, 2.44, 11.92], [-3.39, 4.78, 12.28], [-1.46, 4.14, 12.66], [-3.4, 0.88, 12.85], [-1.45, 0.26, 13.21], [-2.43, 2.57, 13.64], [-0.48, 1.94, 14.0], [-2.44, 4.65, 14.1], [-0.49, 3.99, 14.49], [-3.4, 0.38, 14.92], [-1.45, 5.69, 15.28], [-3.41, 2.32, 15.47], [-1.36, 1.65, 15.93], [-2.43, 4.07, 16.01], [-0.53, 3.77, 16.59], [-10.25, 0.1, 6.5], [-8.25, 5.48, 6.83], [-11.12, 1.76, 7.25], [-9.19, 1.22, 7.35], [-11.16, 3.75, 7.56], [-9.21, 3.15, 8.01], [-10.2, 5.45, 8.42], [-8.26, 4.82, 8.71], [-10.16, 1.55, 8.94], [-8.26, 0.89, 9.34], [-11.16, 3.27, 9.66], [-9.22, 2.63, 10.03], [-11.17, 5.27, 10.23], [-9.22, 4.63, 10.62], [-10.19, 1.05, 10.97], [-8.25, 0.39, 11.35], [-10.19, 3.08, 11.52], [-8.26, 2.44, 11.92], [-11.16, 4.77, 12.28], [-9.22, 4.14, 12.65], [-11.15, 0.89, 12.84], [-9.2, 0.25, 13.18], [-10.18, 2.58, 13.62], [-8.26, 1.94, 14.0], [-10.2, 4.64, 14.09], [-8.23, 4.02, 14.47], [-11.14, 0.36, 14.87], [-9.22, 5.69, 15.21], [-11.15, 2.38, 15.48], [-9.23, 1.63, 15.96], [-10.23, 4.09, 16.03], [-8.36, 3.71, 16.44], [-6.31, 3.94, 27.89], [-4.85, 2.46, 28.12], [-7.76, 2.46, 26.09], [-6.3, 3.94, 26.0], [-6.31, 3.94, 23.97], [-7.76, 2.46, 23.97], [-7.94, 2.43, 21.96], [-6.32, 3.8, 22.03], [-6.36, 4.13, 20.12], [-7.73, 2.51, 19.9], [-7.58, 2.3, 17.93], [-6.31, 4.04, 18.08], [-3.4, 3.94, 27.89], [-1.94, 2.46, 28.12], [-4.85, 2.46, 26.09], [-3.39, 3.94, 26.0], [-3.4, 3.94, 23.97], [-4.85, 2.46, 23.97], [-4.64, 2.43, 22.02], [-3.39, 4.02, 21.92], [-3.42, 3.93, 19.84], [-4.88, 2.47, 20.06], [-4.66, 2.37, 18.19], [-3.53, 4.0, 17.65], [-0.49, 3.94, 27.89], [-10.67, 2.46, 28.12], [-1.94, 2.46, 26.09], [-0.48, 3.94, 26.0], [-0.49, 3.94, 23.97], [-1.94, 2.46, 23.97], [-2.15, 2.44, 21.99], [-0.48, 3.82, 22.01], [-0.45, 4.11, 20.09], [-1.9, 2.48, 19.99], [-2.19, 2.51, 18.09], [-0.52, 4.0, 18.02], [-9.22, 3.94, 27.89], [-7.76, 2.46, 28.12], [-10.67, 2.46, 26.09], [-9.21, 3.94, 26.0], [-9.22, 3.94, 23.97], [-10.67, 2.46, 23.97], [-10.51, 2.43, 21.93], [-9.23, 4.03, 21.99], [-9.23, 3.87, 20.06], [-10.71, 2.51, 19.85], [-10.8, 2.27, 17.86], [-9.1, 4.05, 17.69], [-6.31, 0.97, 27.89], [-4.85, 5.43, 28.12], [-7.76, 5.43, 26.09], [-6.3, 0.97, 26.0], [-6.31, 0.97, 23.97], [-7.76, 5.43, 23.97], [-7.58, 5.4, 21.95], [-6.32, 1.02, 21.95], [-6.32, 0.92, 19.89], [-7.84, 5.47, 19.9], [-7.64, 5.63, 17.95], [-6.17, 1.1, 17.74], [-3.4, 0.97, 27.89], [-1.94, 5.43, 28.12], [-4.85, 5.43, 26.09], [-3.39, 0.97, 26.0], [-3.4, 0.97, 23.97], [-4.85, 5.43, 23.97], [-5.04, 5.38, 22.0], [-3.39, 0.83, 22.02], [-3.34, 1.03, 20.08], [-4.83, 5.44, 19.93], [-5.02, 5.56, 17.94], [-3.43, 0.93, 18.04], [-0.49, 0.97, 27.89], [-10.67, 5.43, 28.12], [-1.94, 5.43, 26.09], [-0.48, 0.97, 26.0], [-0.49, 0.97, 23.97], [-1.94, 5.43, 23.97], [-1.76, 5.4, 22.0], [-0.47, 1.04, 21.93], [-0.47, 0.93, 19.89], [-1.95, 5.43, 19.89], [-1.98, 5.68, 17.88], [-0.65, 1.07, 17.74], [-9.22, 0.97, 27.89], [-7.76, 5.43, 28.12], [-10.67, 5.43, 26.09], [-9.21, 0.97, 26.0], [-9.22, 0.97, 23.97], [-10.67, 5.43, 23.97], [-10.86, 5.41, 21.91], [-9.22, 0.85, 22.0], [-9.22, 1.17, 20.06], [-10.59, 5.47, 19.85], [-10.69, 5.72, 17.91], [-9.18, 1.1, 17.84]], "largest_force_eV_per_A": 0.058}, "run_times": ["structure search with the learned potential PET-MAD and D3 (192 atoms): 427 s on 16 vCPUs (AMD EPYC).", "r²SCAN+rVV10 relaxation of a slab in our DFT code, 5 runs (96 to 192 atoms): 113 to 1,710 s each on 16 vCPUs (AMD EPYC, Intel Xeon).", "r²SCAN+rVV10 single point of a slab in our DFT code, 5 runs (96 to 192 atoms): 127 to 589 s each on 16 vCPUs (AMD EPYC, Intel Xeon)."]}